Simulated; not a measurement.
{"formula": "La2Ni2Te", "space_group": "P-6m2", "property": "optical response and colour of a metal", "method": {"name": "r²SCAN+rVV10", "program": "dft", "known_error": "In our tests on 21 metals, its reflectance near 633 nm missed the measured one by 4 percentage points in the median, but by 19 to 28 in copper, TiN and AuAl₂, and in an earlier test by 38 in VN."}, "notes": ["The spectrum is that of independent particles, without local fields or spin–orbit coupling. The free electrons' damping isn't calculated, but taken as 0.1 eV. The transitions between bands are smeared by 0.1 eV, and their lifetimes, which would smooth peaks and dips, are left out.", "A reflectance is a flat surface's at normal incidence, and the colour is that of its mirror reflection in daylight. They and ε are means over polarisations. The film is free-standing and has that mean ε, and the sunlight is AM1.5G. The sphere is far smaller than the wavelength, and a value for a range is a mean over photon energy.", "r²SCAN+rVV10 misplaces the f levels of La, so the transitions from or to them are unreliable.", "The lowest plasmon is taken as the first energy at which ε₁ rises through zero with an ε₂ under 2, or under 5 if that zero is sharp. The strongest peak of energy loss can lie far higher. Over 8 eV ε₁ often grazes zero, so the plasmon can be many eV wide, and another zero could have counted. Its energy hasn't been tested against measurement."], "values": {"unscreened_plasma_energy_of_free_electrons_eV": 2.2, "least_unscreened_plasma_energy_over_polarisations_eV": 1.28, "polarisation_of_plasmon_and_onset": "across c", "lowest_plasmon_eV": 12.92, "interband_onset_eV": null, "reflectance_percent": {"450 nm": 44, "550 nm": 44, "633 nm": 44, "650 nm": 44}, "permittivity_at_633_nm": {"ε1": 6.1, "ε2": 13}, "interband_ε2": {"0.5 eV": 8.4, "0.75 eV": 8.2, "1 eV": 14, "1.25 eV": 25, "1.5 eV": 24, "2 eV": 13, "3 eV": 13, "5 eV": 6.8}, "colour_CIELAB": {"L*": 72, "a*": 0, "b*": 0, "C*": 0}, "sunlight_absorbed_by_an_opaque_piece_percent": 54, "daylight_through_a_10_nm_film_percent": 32, "width_of_hyperbolic_range_eV": 0.0, "absorption_of_a_small_sphere_in_water_um2_per_um3": {"400 to 700 nm": 14, "700 to 1350 nm": 4.8}, "mean_interband_ε2_from_800_to_2500_nm": 17}, "structure": {"cell": {"a": 4.153, "c": 8.343}, "sites": [["La", "2g", 0, 0, 0.2272], ["Ni", "1c", "1/3", "2/3", 0], ["Ni", "1e", "2/3", "1/3", 0], ["Te", "1d", "1/3", "2/3", 0.5]], "relaxed_in": "r²SCAN+rVV10", "starting_structure": "a calculated one, made by putting other elements into a structure from the Materials Project or the Crystallography Open Database and relaxing it with the learned potential PET-OMat"}, "ground_state": {"method": "r²SCAN+rVV10", "program": "dft", "energy_above_hull_meV_per_atom": 55, "magnetic_order": "none"}, "notes_on_the_results": {"notes": ["The free electrons' plasma energy is 2.20 eV (2.5 across c and 1.3 along c). The plasmon is given for light polarised across c, where the crystal conducts best. That polarisation's ε₁ first rises through zero at 0.57 eV, but with an ε₂ of 12 that is too damped to count as a plasmon. The lowest zero that is sharp, or has little loss, is the plasmon at 12.92 eV.", "Up to 8 eV, the mean ε₂ of the transitions between bands has a local peak of 25 at 1.2 eV. For light polarised across c, the ε₂ of the transitions between bands is already over 1 at 0.3 eV, the lowest energy that is looked at, so no onset is given. A clear window, in which it stays under 1 just above the plasmon, is looked for only where the plasmon lies under 5 eV.", "At 633 nm, depending on the polarisation, it reflects 47% across c and 38% along c, a contrast of 9 points.", "The absorption of a small sphere of it in water has no strong, clear peak between 0.5 and 5 eV, but rises to 60 μm² per μm³ by 5 eV. The sphere's plasmon needs ε₁ near −3.5 and a small ε₂.", "From 4.78 eV to 5.61 eV, ε₁ is negative for one polarisation and positive for another, and that is the widest of several such stretches. But to count as hyperbolic it has to be larger in size than ε₂ in both, and no such range is 0.05 eV wide. Within that stretch it comes nearest at 5.34 eV, where ε is 0.95 + 5.5i across c and −1.3 + 7.9i along c."]}, "run_times": {"this_property": ["r²SCAN+rVV10 single point with independent-particle optics (5 atoms, 726 k-points, 108 bands, k·p interpolation between the k-points): 80 s on 4 vCPUs (AMD EPYC)."]}}